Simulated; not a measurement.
{"formula": "KLuW2O8", "space_group": "C2/c", "property": "formation and cohesive energy", "units": {"formation energy": "eV per atom", "cohesive energy": "eV per atom"}, "notes": ["The measured volume is a single paper's, mostly at room temperature, and other papers' can differ from it by 1 or 2%.", "These energies are for 0 K, without zero-point motion, and without spin–orbit coupling unless their method names it.", "The starting structure is a measured one from the Crystallography Open Database, with 24 atoms in the primitive cell.", "The ground states with a U are in PBE+U (U = 6.2 eV on W).", "A method without structure_from relaxed the crystal itself. Its time sums all of its runs on this crystal, with any search of magnetic orders. A method with structure_from starts from that ground state, whose runs its time leaves out, and so does one with relaxed_again_from, which then relaxes the crystal by its own method. Runs on elements and free atoms, which many crystals share, are mostly left out too. Machines differ, so like runs' times can differ severalfold. K-points are counted before symmetry."], "calculated": {"the local density approximation": [{"method": "LDA", "program": "our DFT code", "notes": ["Its PAW files were made for PBE, and in tests two programs' LDA formation energies typically differed by 0.01 eV per atom, and by 0.02 in oxides."], "values": {"formation energy": -2.867}, "volume_above_measured_percent": -4.4, "vCPU_hours": 0.16, "longest_run": "Our DFT code, LDA single point (24 atoms, 5×5×5 k-mesh): 17 s on 4 vCPUs (AMD EPYC)"}], "GGAs": [{"method": "BLYP", "program": "our DFT code", "values": {"formation energy": -2.69}, "volume_above_measured_percent": 8.1, "vCPU_hours": 0.13, "longest_run": "Our DFT code, BLYP relaxation (24 atoms, 3×3×3 k-mesh, 8 steps): 15 s on 4 vCPUs (AMD EPYC)"}, {"method": "PBE", "program": "our DFT code", "values": {"formation energy": -2.535}, "volume_above_measured_percent": 4.1, "vCPU_hours": 0.12, "longest_run": "Our DFT code, PBE single point (24 atoms, 5×5×5 k-mesh): 18 s on 4 vCPUs (AMD EPYC)"}, {"method": "PBEsol", "program": "our DFT code", "values": {"formation energy": -2.597}, "volume_above_measured_percent": -0.7, "vCPU_hours": 0.1, "longest_run": "Our DFT code, PBEsol single point (24 atoms, 5×5×5 k-mesh): 17 s on 4 vCPUs (AMD EPYC)"}, {"method": "revPBE", "program": "our DFT code", "values": {"formation energy": -2.388}, "volume_above_measured_percent": 7.6, "vCPU_hours": 0.24, "longest_run": "Our DFT code, revPBE single point (24 atoms, 5×5×5 k-mesh): 36 s on 16 vCPUs (Intel Xeon)"}, {"method": "RPBE", "program": "our DFT code", "values": {"formation energy": -2.382}, "volume_above_measured_percent": 8.9, "vCPU_hours": 0.13, "longest_run": "Our DFT code, RPBE relaxation (24 atoms, 3×3×3 k-mesh, 9 steps): 17 s on 4 vCPUs (AMD EPYC)"}], "GGAs with dispersion forces": [{"method": "BEEF-vdW", "program": "VASP 6.6.1", "values": {"formation energy": -2.561}, "volume_above_measured_percent": 5.6}, {"method": "optB86b-vdW", "program": "VASP 6.6.1", "values": {"formation energy": -2.712}, "volume_above_measured_percent": 0.4}, {"method": "optB88-vdW", "program": "VASP 6.6.1", "values": {"formation energy": -2.808}, "volume_above_measured_percent": 1.4}, {"method": "PBE+D3", "program": "our DFT code", "values": {"formation energy": -2.572}, "volume_above_measured_percent": 1.3, "vCPU_hours": 0.1, "longest_run": "Our DFT code, PBE+D3 single point (24 atoms, 5×5×5 k-mesh): 17 s on 4 vCPUs (AMD EPYC)"}, {"method": "rev-vdW-DF2", "program": "VASP 6.6.1", "values": {"formation energy": -2.695}, "volume_above_measured_percent": 0.8}, {"method": "revPBE+D3", "program": "our DFT code", "values": {"formation energy": -2.467}, "volume_above_measured_percent": 1.9, "vCPU_hours": 0.11, "longest_run": "Our DFT code, revPBE+D3 single point (24 atoms, 5×5×5 k-mesh): 16 s on 4 vCPUs (AMD EPYC)"}, {"method": "rVV10", "program": "VASP 6.6.1", "values": {"formation energy": -2.74}, "volume_above_measured_percent": 3.2}, {"method": "vdW-DF-cx", "program": "VASP 6.6.1", "values": {"formation energy": -2.641}, "volume_above_measured_percent": -0.4}, {"method": "vdW-DF2", "program": "VASP 6.6.1", "values": {"formation energy": -2.892}, "volume_above_measured_percent": 7.9}, {"method": "vdW-DF3-opt2", "program": "VASP 6.6.1", "values": {"formation energy": -2.731}, "volume_above_measured_percent": 0.2}], "meta-GGAs": [{"method": "LAK", "program": "VASP 6.6.1", "values": {"formation energy": -2.832}, "volume_above_measured_percent": 2.1, "notes_on_the_results": {"notes": ["Its formation energy is from bcc K (space group Im-3m), hcp Lu (space group P6_3/mmc, ferromagnetic in LAK, unlike the real metal), bcc W (space group Im-3m) and O₂ molecules."]}}, {"method": "MS2", "program": "VASP 6.6.1", "values": {"formation energy": -2.558}, "volume_above_measured_percent": -0.3}, {"method": "r²SCAN", "program": "our DFT code", "values": {"formation energy": -2.761, "cohesive energy": 6.41}, "volume_above_measured_percent": 0.0, "vCPU_hours": 0.21, "longest_run": "Our DFT code, r²SCAN single point with band energies (24 atoms, 3×3×3 k-mesh, bands at 77 k-points): 15 s on 16 vCPUs (AMD EPYC)", "notes_on_the_results": {"notes": ["Its formation energy is from bcc K (space group Im-3m), hcp Lu (space group P6_3/mmc, ferromagnetic in r²SCAN, unlike the real metal; the moments lower it by about 25 meV per atom), bcc W (space group Im-3m) and O₂ molecules."]}}, {"method": "r²SCAN", "program": "VASP 6.6.1", "values": {"formation energy": -2.761, "cohesive energy": 6.39}, "volume_above_measured_percent": 0.3, "notes_on_the_results": {"notes": ["Its formation energy is from bcc K (space group Im-3m), hcp Lu (space group P6_3/mmc, ferromagnetic in r²SCAN, unlike the real metal; the moments lower it by about 25 meV per atom), bcc W (space group Im-3m) and O₂ molecules."]}}, {"method": "r²SCAN+D3", "program": "our DFT code", "values": {"formation energy": -2.782}, "volume_above_measured_percent": -1.1, "vCPU_hours": 0.19, "longest_run": "Our DFT code, r²SCAN+D3 single point (24 atoms, 3×3×3 k-mesh, spin-polarised): 13 s on 4 vCPUs (AMD EPYC)", "notes_on_the_results": {"notes": ["Its formation energy is from bcc K (space group Im-3m), hcp Lu (space group P6_3/mmc, ferromagnetic in r²SCAN+D3, unlike the real metal; the moments lower it by about 25 meV per atom), bcc W (space group Im-3m) and O₂ molecules."]}}, {"method": "r²SCAN+D4", "program": "our DFT code", "values": {"formation energy": -2.79}, "volume_above_measured_percent": -0.8, "vCPU_hours": 0.36, "longest_run": "Our DFT code, r²SCAN+D4 single point with band energies (24 atoms, 3×3×3 k-mesh, bands at 77 k-points): 44 s on 16 vCPUs (Intel Xeon)", "notes_on_the_results": {"notes": ["Its formation energy is from bcc K (space group Im-3m), hcp Lu (space group P6_3/mmc, ferromagnetic in r²SCAN+D4, unlike the real metal; the moments lower it by about 25 meV per atom), bcc W (space group Im-3m) and O₂ molecules."]}}, {"method": "r²SCAN+rVV10", "program": "our DFT code", "values": {"formation energy": -2.805, "cohesive energy": 6.56}, "volume_above_measured_percent": -1.5, "vCPU_hours": 0.3, "longest_run": "Our DFT code, r²SCAN+rVV10 single point (24 atoms, 3×3×3 k-mesh, spin-polarised): 30 s on 16 vCPUs (Intel Xeon)", "notes_on_the_results": {"notes": ["Its formation energy is from bcc K (space group Im-3m), hcp Lu (space group P6_3/mmc, ferromagnetic in r²SCAN+rVV10, unlike the real metal; the moments lower it by about 25 meV per atom), bcc W (space group Im-3m) and O₂ molecules."]}}, {"method": "SCAN", "program": "VASP 6.6.1", "values": {"formation energy": -2.747}, "volume_above_measured_percent": -0.9, "notes_on_the_results": {"notes": ["Its formation energy is from bcc K (space group Im-3m), hcp Lu (space group P6_3/mmc, ferromagnetic in SCAN, unlike the real metal), bcc W (space group Im-3m) and O₂ molecules."]}}, {"method": "r²SCAN+rVV10, corrected for spin–orbit coupling", "program": "our DFT code", "structure_from": "r²SCAN+rVV10", "spin_orbit_shift_from": {"formation energy": "r²SCAN+rVV10+SOC in our DFT code"}, "values": {"formation energy": -2.794}, "vCPU_hours": 0.16, "longest_run": "Our DFT code, r²SCAN+rVV10+SOC single point with band energies (24 atoms, 3×3×3 k-mesh, bands at 13 k-points): 35 s on 16 vCPUs (Intel Xeon)", "notes_on_the_results": {"notes": ["Its formation energy is from bcc K (space group Im-3m), hcp Lu (space group P6_3/mmc, ferromagnetic in r²SCAN+rVV10, unlike the real metal; the moments lower it by about 25 meV per atom), bcc W (space group Im-3m) and O₂ molecules."]}}, {"method": "r²SCAN, corrected for spin–orbit coupling", "program": "our DFT code", "structure_from": "r²SCAN", "spin_orbit_shift_from": {"formation energy": "r²SCAN+SOC in our DFT code"}, "values": {"formation energy": -2.75}, "vCPU_hours": 0.062, "longest_run": "Our DFT code, r²SCAN+SOC single point with band energies (24 atoms, 3×3×3 k-mesh, bands at 13 k-points): 14 s on 16 vCPUs (AMD EPYC)", "notes_on_the_results": {"notes": ["Its formation energy is from bcc K (space group Im-3m), hcp Lu (space group P6_3/mmc, ferromagnetic in r²SCAN, unlike the real metal; the moments lower it by about 25 meV per atom), bcc W (space group Im-3m) and O₂ molecules."]}}], "functionals with a Hubbard U": [{"method": "PBE+U", "program": "our DFT code", "is_fitted_to_such_measurements": true, "notes": ["The reference energies of O₂, F₂, Cl₂ and each metal with a U, and most values of U, were fitted to measured formation enthalpies, which may have included this crystal's."], "values": {"formation energy": -2.651}, "volume_above_measured_percent": 4.1, "vCPU_hours": 0.38, "longest_run": "Our DFT code, PBE+U single point with band energies (24 atoms, 5×5×5 k-mesh, bands at 77 k-points): 65 s on 16 vCPUs (Intel Xeon)"}], "hybrid functionals": [{"method": "B3LYP", "program": "our DFT code", "values": {"formation energy": -2.752}, "volume_above_measured_percent": 4.4, "vCPU_hours": 0.8, "longest_run": "Our DFT code, B3LYP relaxation (24 atoms, 12 k-points, 9 steps): 83 s on 16 vCPUs (Intel Xeon)", "notes_on_the_results": {"notes": ["Its formation energy is from bcc K (space group Im-3m), hcp Lu (space group P6_3/mmc, ferromagnetic in the lowest state that our search found in B3LYP, unlike the real metal), bcc W (space group Im-3m) and O₂ molecules."]}}, {"method": "HSE06", "program": "our DFT code", "values": {"formation energy": -2.557}, "volume_above_measured_percent": 1.0, "vCPU_hours": 0.75, "longest_run": "Our DFT code, HSE06 relaxation (24 atoms, 12 k-points, 8 steps): 68 s on 16 vCPUs (AMD EPYC)", "notes_on_the_results": {"notes": ["Its formation energy is from bcc K (space group Im-3m), hcp Lu (space group P6_3/mmc, ferromagnetic in the lowest state that our search found in HSE06, unlike the real metal; the moments lower it by about 45 meV per atom), bcc W (space group Im-3m) and O₂ molecules."]}}, {"method": "HSE06+D3", "program": "our DFT code", "values": {"formation energy": -2.568}, "volume_above_measured_percent": -2.1, "vCPU_hours": 0.64, "longest_run": "Our DFT code, HSE06+D3 relaxation (24 atoms, 12 k-points, 7 steps): 46 s on 16 vCPUs (AMD EPYC)", "notes_on_the_results": {"notes": ["Its formation energy is from bcc K (space group Im-3m), hcp Lu (space group P6_3/mmc, ferromagnetic in the lowest state that our search found in HSE06+D3, unlike the real metal; the moments lower it by about 45 meV per atom), bcc W (space group Im-3m) and O₂ molecules."]}}, {"method": "HSEsol", "program": "our DFT code", "values": {"formation energy": -2.626}, "volume_above_measured_percent": -2.2, "vCPU_hours": 2.7, "longest_run": "Our DFT code, HSEsol relaxation (24 atoms, 12 k-points, 8 steps): 6.6 min on 16 vCPUs (Intel Xeon)", "notes_on_the_results": {"notes": ["Its formation energy is from bcc K (space group Im-3m), hcp Lu (space group P6_3/mmc, ferromagnetic in the lowest state that our search found in HSEsol, unlike the real metal), bcc W (space group Im-3m) and O₂ molecules."]}}, {"method": "PBE0", "program": "our DFT code", "values": {"formation energy": -2.568}, "volume_above_measured_percent": 0.9, "vCPU_hours": 0.82, "longest_run": "Our DFT code, PBE0 relaxation (24 atoms, 12 k-points, 8 steps): 97 s on 16 vCPUs (Intel Xeon)", "notes_on_the_results": {"notes": ["Its formation energy is from bcc K (space group Im-3m), hcp Lu (space group P6_3/mmc, ferromagnetic in the lowest state that our search found in PBE0, unlike the real metal), bcc W (space group Im-3m) and O₂ molecules."]}}, {"method": "r²SCAN0", "program": "our DFT code", "values": {"formation energy": -2.715}, "volume_above_measured_percent": -1.3, "vCPU_hours": 0.76, "longest_run": "Our DFT code, r²SCAN0 relaxation (24 atoms, 12 k-points, 8 steps): 79 s on 16 vCPUs (Intel Xeon)", "notes_on_the_results": {"notes": ["Its formation energy is from bcc K (space group Im-3m), hcp Lu (space group P6_3/mmc, ferromagnetic in the lowest state that our search found in r²SCAN0, unlike the real metal), bcc W (space group Im-3m) and O₂ molecules."]}}, {"method": "r²SCANh", "program": "our DFT code", "values": {"formation energy": -2.742}, "volume_above_measured_percent": -0.5, "vCPU_hours": 0.66, "longest_run": "Our DFT code, r²SCANh relaxation (24 atoms, 12 k-points, 6 steps): 66 s on 16 vCPUs (Intel Xeon)", "notes_on_the_results": {"notes": ["Its formation energy is from bcc K (space group Im-3m), hcp Lu (space group P6_3/mmc, ferromagnetic in the lowest state that our search found in r²SCANh, unlike the real metal), bcc W (space group Im-3m) and O₂ molecules."]}}, {"method": "HSE06, corrected for spin–orbit coupling", "program": "our DFT code", "structure_from": "HSE06", "spin_orbit_shift_from": {"formation energy": "r²SCAN+SOC in our DFT code"}, "values": {"formation energy": -2.546}, "vCPU_hours": 1.7, "longest_run": "Our DFT code, HSE06+SOC single point with band energies (24 atoms, 16 k-points, bands at 2 k-points): 3.1 min on 32 vCPUs (Intel Xeon)", "notes_on_the_results": {"notes": ["Its formation energy is from bcc K (space group Im-3m), hcp Lu (space group P6_3/mmc, ferromagnetic in the lowest state that our search found in HSE06, unlike the real metal; the moments lower it by about 45 meV per atom), bcc W (space group Im-3m) and O₂ molecules."]}}]}, "without_a_value": [{"methods": ["AM05 in VASP"], "why": "It ran, and gave no value of this that we count. Its report says: Elemental O couldn't be calculated in AM05, so there is no formation energy."}, {"methods": ["revTPSS in VASP"], "why": "Our set-up doesn't run it."}, {"methods": ["r²SCAN-L in VASP"], "why": "Our set-up doesn't run it."}, {"methods": ["OFR2 in VASP"], "why": "Our set-up doesn't run it."}]}